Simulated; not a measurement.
{"material": "amorphous Nb₅₄Hf₄₆ oxide", "nominal_atomic_percent": {"Hf": 14.07, "Nb": 16.51, "O": 69.42}, "how_its_cells_were_made": "The learned potential PET-MAD-S 1.6 cooled 6 melts of about 99 atoms (starting temperature 3900 to 4400 K) at 85 to 97 K/ps, with its pressure corrected to DFT's, to 45% of their starting temperature, and then to 300 K in a few ps. VASP, in r²SCAN+rVV10 without spin, then relaxed each glass's atoms and volume at 0 K. Springs kept the hot anions from pairing. So fast a quench leaves more disorder than a real glass has, and the composition may really crystallise or unmix.", "cell": "Number 3 of 6. One cell's values scatter about the glass's.", "atoms_in_the_cell": {"Hf": 14, "Nb": 16, "O": 68}, "structure": {"method": "A learned potential's quench, last relaxed in r²SCAN+rVV10 by our DFT code.", "cubic_cell_side_angstrom": 11.114, "positions_angstrom": {"Hf": [[2.9, 0.92, 9.87], [10.24, 8.42, 8.55], [6.22, 1.24, 0.7], [1.92, 5.39, 5.35], [1.97, 8.1, 10.47], [8.08, 7.56, 0.45], [0.1, 2.11, 4.66], [7.8, 10.56, 9.42], [1.41, 0.03, 6.97], [3.9, 8.3, 5.69], [0.11, 11.01, 10.79], [0.29, 8.11, 5.39], [3.81, 3.44, 7.91], [4.73, 0.26, 7.1]], "Nb": [[7.87, 1.07, 3.53], [5.69, 5.96, 4.13], [8.5, 6.14, 6.26], [2.97, 4.61, 10.79], [6.16, 7.03, 8.39], [10.28, 3.44, 7.55], [4.73, 9.64, 10.5], [2.1, 2.01, 1.99], [7.39, 9.75, 6.44], [6.35, 4.95, 0.5], [5.57, 9.25, 2.81], [0.68, 5.7, 8.89], [6.88, 3.14, 8.77], [10.21, 9.34, 2.74], [4.64, 2.75, 4.65], [2.32, 9.53, 2.32]], "O": [[6.14, 11.0, 2.61], [4.73, 7.09, 7.26], [7.64, 6.21, 4.65], [3.47, 2.88, 9.99], [10.08, 6.45, 9.2], [7.33, 7.82, 6.88], [10.93, 3.86, 9.22], [6.87, 1.51, 9.88], [0.17, 9.1, 10.19], [8.87, 9.82, 7.73], [1.07, 0.49, 5.08], [1.17, 3.71, 4.6], [4.44, 5.52, 0.15], [9.41, 0.26, 10.25], [4.2, 1.13, 5.37], [5.75, 4.37, 5.07], [9.48, 4.53, 6.17], [7.46, 4.06, 10.25], [6.81, 8.31, 1.78], [2.0, 7.98, 1.35], [2.23, 3.79, 1.16], [9.96, 7.3, 6.71], [6.37, 2.06, 4.16], [4.33, 10.75, 9.0], [0.43, 6.35, 4.54], [7.94, 5.69, 1.16], [3.62, 2.76, 3.13], [6.59, 6.6, 10.31], [5.76, 7.99, 4.32], [9.69, 8.05, 1.52], [3.45, 3.81, 5.99], [0.73, 4.97, 7.09], [7.69, 10.61, 4.87], [0.45, 1.91, 2.67], [1.53, 5.97, 10.71], [0.99, 9.1, 3.69], [5.74, 3.18, 0.84], [9.23, 1.93, 4.45], [1.07, 0.31, 9.05], [4.33, 9.23, 1.37], [2.63, 4.87, 8.8], [5.67, 5.46, 2.41], [5.4, 4.49, 8.66], [9.69, 8.73, 4.42], [7.85, 1.74, 1.82], [3.06, 10.04, 6.65], [5.46, 9.67, 6.21], [0.5, 10.26, 1.57], [8.52, 2.79, 7.9], [2.6, 10.03, 10.79], [6.54, 10.3, 11.03], [9.06, 10.73, 2.64], [8.65, 8.67, 9.96], [6.82, 0.04, 7.62], [2.79, 0.29, 2.35], [4.39, 0.61, 0.19], [0.28, 9.5, 7.05], [0.05, 2.0, 6.85], [5.47, 2.22, 7.61], [3.65, 9.19, 3.77], [3.82, 6.27, 4.62], [1.51, 1.41, 0.23], [7.45, 5.57, 7.73], [2.98, 1.46, 7.79], [6.18, 8.87, 8.99], [3.95, 7.99, 10.02], [2.13, 7.48, 6.07], [1.22, 7.49, 8.59]]}}, "density": {"method": "The volume that VASP's r²SCAN+rVV10 gave after the learned potential's quench.", "known_error": "It was 4% from the measured density (root mean square) in 45 oxide glasses and dense films.", "g_per_cm3": 6.14}, "thermal_conductivity": {"method": "Calculated by the harmonic theory of Allen and Feldman, in r²SCAN+rVV10 without spin, by our plane-wave PAW DFT code. That relaxed the cell's atoms again at its volume, to 0.003 eV/Å, and found its force constants by perturbation theory, at 500 eV and Γ. They were interpolated to 4×4×4 wavevectors, with the long-ranged forces of the Born charges. A mode's diffusivity sums its couplings to the others by the heat flux, and we gave that sum's delta function a Gaussian's standard deviation of 1.1 meV, which is four spacings of the lower half of the modes. The modes have Bose–Einstein statistics, and the structure is frozen at every temperature. Anharmonicity, the long free paths of sound waves, any electrons' heat and a film's interfaces are left out.", "known_error": "It usually reads low, and it failed its check on films. For about 55 bulk oxide glasses at room temperature, it gave a median 0.8 of the measured value, and 0.65 to 1.1 for eight in ten. About a quarter of those were measured as diffusivities, which we multiplied by our own heat capacities. For 19 oxide and nitride films the median was 0.8 too, but that range was 0.5 to 1.6, and it predicted the changes between one laboratory's films no better than assuming none. In–Zn and In–Ga–Zn oxides read 0.45 to 0.75, and no oxide of Hf or Zr could be checked. Other temperatures are nearly unchecked, and the cold values can be much lower still, as Si₃N₄'s was at 100 K.", "cautions": ["Some of these results are doubtful; see the notes after them."], "at_300_k_w_per_m_k": 0.689, "along_x_y_and_z_at_300_k_w_per_m_k": [0.71, 0.717, 0.64], "by_temperature_w_per_m_k": {"100 K": 0.352, "150 K": 0.476, "200 K": 0.569, "250 K": 0.638, "300 K": 0.689, "400 K": 0.755, "500 K": 0.792, "600 K": 0.815}, "notes_on_the_results": {"cautions": ["In this cell, some interpolated modes away from Γ are imaginary, and are left out."]}}, "dielectric_response": {"method": "Perturbation theory in r²SCAN+rVV10 by our DFT code, on a shifted 2×2×2 mesh, with the ions' part from the harmonic modes at Γ. One soft mode can dominate that part in a cell.", "known_error": "These weren't themselves checked against measurements. In 356 oxide cells both constants were a median 2% above those of a method in VASP, whose static constant erred by about 25% against measured oxides. That one was 1.6 to 1.8 times too high for five of nine films with much La or Zr, and only 0.4 to 0.6 of the four highest measured constants, those of Nb₂O₅, SrTa₂O₆, LaLuO₃ and a bismuth borate.", "electronic_dielectric_constant": 4.3, "static_dielectric_constant": 17.5, "mean_born_charges_e": {"Hf": 5.17, "Nb": 5.85, "O": -2.44}}, "run_times": ["r²SCAN+rVV10 relaxation, perturbation theory with a field and Allen–Feldman sums in our DFT code (98 atoms): 680 s on 16 vCPUs (AMD EPYC)."]}